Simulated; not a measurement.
{"property": "core-level binding energies and their shifts (XPS)", "surface": "bare Si₀.₅Ge₀.₅(100), with buckled dimers (p(2×2))", "species": "TaCl5 (tantalum pentachloride), adsorbed whole. Its Ta is bonded to 1 Ge of the surface; 1 of its Cl is bonded to 1 Si of the surface.", "structure_from": "r²SCAN+rVV10 in our DFT code relaxed it, after a search with a learned potential. It's the lowest structure found in which the adsorbate stays whole, and its reactions, which may lead lower, weren't searched for. In that functional it lies at -2.01 eV from the clean slab and the free adsorbate.", "series": ["Core levels after adsorption of the compounds MCl5 on bare Si₀.₅Ge₀.₅(100), with buckled dimers (p(2×2)), changing the central atom M", "Core levels after adsorption of TaCl5 on the bare (100) faces of group IV, changing the crystal", "Core levels after adsorption of TaCl5 on Si₀.₅Ge₀.₅(100), changing how the surface is ended"], "slab": "The slab was cut from the bulk crystal, with 7 atomic layers and an H-capped back. The lowest 2 layers and their H are held. Here its cell has 28 Si, 28 Ge, 16 H, Ta and 5 Cl in all, on 1.22 nm², which makes 0.82 of the added species per nm². The alloy is one random arrangement, with each layer half Ge and every dimer Si–Ge, whereas Ge gathers at a real face.", "definition": "A binding energy is the energy that takes one electron out of that atom's core shell, with the other electrons relaxed and the nuclei held, as in the main line of an X-ray photoelectron spectrum (XPS). It counts from the clean face's vacuum level, with the substrate's own lines held where they are on the clean face, as spectra are aligned in practice. A measured spectrum counts from the sample's Fermi level, and so lies several eV lower, so it's the distances between the lines here, the substrate's included, that compare with one. A shift is this line less the other, so that a positive one is a higher binding energy. Its initial-state part is the change in the depth of the shell's Kohn–Sham level without a hole, and its final-state part is the rest, which is negative where the hole is better screened. Satellites, multiplets and vibrations are left out.", "method": "Plane-wave PAW DFT in VASP 6.6.1, in r²SCAN, HSE06 and PBEsol, all on that one structure, with a cutoff of 450 eV, real-space projectors, Gaussian smearing of 0.05 eV, a shifted 2×2 mesh, and the Coulomb kernel cut off across the vacuum. The PAW files are Si_GW, Ge_d, H, Ta_pv and Cl_GW. Each energy is the difference of two self-consistent total energies, with and without the hole (ΔSCF). The hole is spherical and has no spin, and the rest of the core is frozen. The runs have no spin. The electron leaves the slab. Our own classical correction turns the thin slab, with a hole in every cell, into a thick solid with one hole. It treats the hole as a charge in a layered dielectric (after Komsa and Pasquarello, Phys. Rev. Lett. 110, 095505, 2013), whose permittivity is the slab's own answer to a field in r²SCAN. With a hole the bands' fillings are held, with few or no empty bands, so VASP's warnings of too few bands and of their order are expected. The energy is minimised until a step gains under 3 meV, or for at most 16 steps (twice, if those still gain over 30), in PBEsol from the ground state's orbitals, and then in each other functional from the last one's. That aims at the state which grows out of the ground state, though where the hole pulls an empty level down, electrons can drift into it. Ge's 3d shell is in the valence, so a hole in its 3p shell stands in for one in 3d. HSE06 took one point of that mesh, plus r²SCAN's change from there to the whole mesh. Charges are Bader's, from critic2, and count the hole's own. They're only a rough guide to a shift, since a hole makes its atom's basin swell, and the border between two atoms of one element moves easily. So a species' gain of Bader electrons overstates what the hole draws from the slab, most of all where its atom is bonded to the surface. A bond here is a distance within about 0.4 Å of the sum of two covalent radii.", "scale": "The calculation gives only differences, so each functional is made to match one measured line of each element, which no shift depends on: Ta 4f7/2 at 21.6 eV from the Fermi level in tantalum (as given by the X-Ray Data Booklet), with HSE06 made to match r²SCAN on TaCl5 gas instead; Cl 2p3/2 at 207.39 eV in HCl gas (as given by Beach, 1985); Ge 3d5/2 at 36.85 eV in GeH4 gas (our estimate from the unresolved doublet's 36.9 eV in Perry and Jolly, 1973, on a later calibration); Si 2p3/2 at 107.1 eV in SiH4 gas (our estimate from the 107.3 eV that Ozaki et al., 2016 give for Si 2p, which we take for the doublet's centre). ", "known_errors": "Our lab check was on bare and ended faces of Si, Ge, diamond and SiC, small organic molecules on Si and Ge, and bare III–V faces. r²SCAN missed 31 measured shifts between two lines of one element in one sample by 0.12 eV on average, or 25% of their mean size (HSE06 by 0.12 eV and PBEsol by 0.14 eV), and by 0.6 at most, and had the right sign in 24 of the 25 of 0.2 eV or more. It missed 6 distances between lines of unlike elements by 0.17 eV on average, or 0.06% (HSE06 by 0.16 eV and PBEsol by 0.24 eV), and by 0.3 at most. In a change of those from one species or surface to another it missed by 0.23 eV, or 25% of the changes' mean size. That met our own marks. It had no case like this one, with such a species on this sort of substrate, so these values' errors may be larger. A transition metal's own line in a compound is less sure: r²SCAN missed 6 measured shifts of Ti, Cr, Fe and Co between gases by 0.45 eV on average, or 18% (HSE06 by 0.30 eV). The scale of Ta is set in a metallic crystal, and carries over to other materials less well. On such scales r²SCAN's binding energies of gases were off from measurements by -0.1 to +0.1 eV for Sn, -1.2 to -0.3 eV for Ti, -1.1 to -0.3 eV for Cr, +0.3 to +0.4 eV for Fe and +0.2 to +0.9 eV for Co (at most 0.3%), and no other element was tested. A distance between such a line and another element's has that error too, and shifts between like compounds should be surer. On the molecules by which we chose the PAW files, r²SCAN's shifts differed on average from those of all-electron PySCF, whose whole core relaxes, by 0.19 eV for Ta (6%; 3 molecules; 0.07 eV in the final-state part alone), 0.09 eV for Cl (3%; 7 molecules; 0.03 eV in the final-state part alone), 0.04 eV for Ge (1%; 5 molecules; 0.10 eV in the final-state part alone) and 0.18 eV for Si (7%; 6 molecules; 0.11 eV in the final-state part alone). In tests on a few insulators and semiconductors, a line moved by 0.03 eV on average and 0.16 at most with the holes twice as far apart, at the same coverage (21 holes, in PBEsol); by 0.03 eV on average and 0.10 at most with a thicker slab (9 holes, in PBEsol); by 0.01 eV on average and 0.08 at most with a finer k-mesh (15 holes, in PBEsol); by 0.03 eV on average and 0.13 at most with a cutoff of 600 eV and exact projectors (9 holes, in r²SCAN). Between our thin slabs of one compound, the distance of the substrate's own lines from each other varies by up to about 0.4 eV (0.7 in SrTiO₃). No shift of a surface species from a free molecule was checked against measurements, and such a one also has the error of the face's vacuum level. The lines are for this coverage, and include the field of the species in the other cells. In three PBEsol tests outside metals, a quarter of the coverage moved a line by 0.14 to 0.37 eV, or 14 to 27% of the species' change to the vacuum level. A line also depends on its structure: bonds 0.02 Å shorter moved one molecule's Hf 4f by 0.22 eV.", "doubts_on_the_structure": ["It counts as whole, but has 1 Ta–Cl bond stretched by over 18%, and so has gone part of the way to a reaction."], "substrate": {"about": "Its own lines are of a hole on one atom near the clean slab's middle, which is only 4 Å under its outermost atoms, moved by their initial-state shifts to the mean of that element's atoms there.", "binding_energy_eV": {"Si 2p3/2": {"r²SCAN": 104.21, "HSE06": 104.23, "PBEsol": 104.29}, "Ge 3d5/2": {"r²SCAN": 33.92, "HSE06": 33.94, "PBEsol": 33.93}}, "standard_deviation_of_those_atoms'_levels_in_r²SCAN_eV": {"Si": 0.13, "Ge": 0.08}, "electronic_permittivity_in_the_slab's_middle_in_r²SCAN": 14.1, "change_of_the_vacuum_level_from_the_clean_face's_in_r²SCAN_eV": 0.07}, "lines": [{"line": "Ta 4f7/2", "atom": "Ta1", "which_is": "Ta in TaCl5, bonded to 5 Cl, and to Ge of the surface", "atoms_like_it_with_itself": 1, "bond_lengths_ang": {"Cl": [2.25, 2.29, 2.31, 2.32, 2.84], "surface Ge": [2.73]}, "height_over_the_clean_face's_outermost_heavy_atom_ang": 2.3, "doubt": "Its energy was slow to settle, probably as electrons drifted into a level that the hole pulls down. So every functional's value may include some or all of that transfer, and a measured line may be split, or lie higher. ", "binding_energy_eV": {"r²SCAN": 30.76, "HSE06": 30.77, "PBEsol": 30.25}, "shifts": [{"from": "free TaCl5's Ta bonded to 5 Cl", "eV": {"r²SCAN": -3.08, "HSE06": -3.07, "PBEsol": -3.0}, "initial-state_part_in_r²SCAN_eV": -0.4, "final-state_part_in_r²SCAN_eV": -2.68}], "in_r²SCAN": {"bader_charge_without_and_with_the_hole_e": [2.25, 1.82], "species'_gain_of_bader_electrons_with_the_hole": 0.79, "correction_for_the_hole's_images_already_included_eV": 2.51}}, {"line": "Cl 2p3/2", "atom": "Cl2", "which_is": "Cl in TaCl5, bonded to Ta, and to Si of the surface", "atoms_like_it_with_itself": 1, "bond_lengths_ang": {"Ta": [2.84], "surface Si": [2.19]}, "height_over_the_clean_face's_outermost_heavy_atom_ang": 1.6, "binding_energy_eV": {"r²SCAN": 204.26, "HSE06": 204.21, "PBEsol": 204.18}, "shifts": [{"from": "free TaCl5's Cl bonded to Ta (the mean of 5 such atoms, at 205.97 eV in r²SCAN, which lie from 205.54 to 206.26)", "eV": {"r²SCAN": -1.71, "HSE06": -1.79, "PBEsol": -1.79}, "initial-state_part_in_r²SCAN_eV": 0.16, "final-state_part_in_r²SCAN_eV": -1.87}], "in_r²SCAN": {"bader_charge_without_and_with_the_hole_e": [-0.72, -0.06], "species'_gain_of_bader_electrons_with_the_hole": 0.23, "correction_for_the_hole's_images_already_included_eV": 2.62}}, {"line": "Cl 2p3/2", "atom": "Cl3", "which_is": "Cl in TaCl5, bonded to Ta", "atoms_like_it_with_itself": 3, "bond_lengths_ang": {"Ta": [2.31]}, "height_over_the_clean_face's_outermost_heavy_atom_ang": 2.1, "doubt": "Its energy was slow to settle, probably as electrons drifted into a level that the hole pulls down. So every functional's value may include some or all of that transfer, and a measured line may be split, or lie higher. ", "binding_energy_eV": {"r²SCAN": 204.06, "HSE06": 204.09, "PBEsol": 204.01}, "shifts": [{"from": "free TaCl5's Cl bonded to Ta (the mean of 5 such atoms, at 205.97 eV in r²SCAN, which lie from 205.54 to 206.26)", "eV": {"r²SCAN": -1.91, "HSE06": -1.91, "PBEsol": -1.95}, "initial-state_part_in_r²SCAN_eV": -0.04, "final-state_part_in_r²SCAN_eV": -1.87}], "in_r²SCAN": {"bader_charge_without_and_with_the_hole_e": [-0.54, 0.05], "species'_gain_of_bader_electrons_with_the_hole": 0.31, "range_of_the_like_atoms'_initial-state_shifts_from_this_one_eV": [-0.1, 0.01], "correction_for_the_hole's_images_already_included_eV": 2.72}}, {"line": "Cl 2p3/2", "atom": "Cl4", "which_is": "Cl in TaCl5, bonded to Ta", "atoms_like_it_with_itself": 1, "bond_lengths_ang": {"Ta": [2.25]}, "height_over_the_clean_face's_outermost_heavy_atom_ang": 2.6, "doubt": "Its energy was slow to settle, probably as electrons drifted into a level that the hole pulls down. So every functional's value may include some or all of that transfer, and a measured line may be split, or lie higher. ", "binding_energy_eV": {"r²SCAN": 204.69, "HSE06": 204.76, "PBEsol": 204.59}, "shifts": [{"from": "free TaCl5's Cl bonded to Ta (the mean of 5 such atoms, at 205.97 eV in r²SCAN, which lie from 205.54 to 206.26)", "eV": {"r²SCAN": -1.28, "HSE06": -1.24, "PBEsol": -1.37}, "initial-state_part_in_r²SCAN_eV": 0.47, "final-state_part_in_r²SCAN_eV": -1.75}], "in_r²SCAN": {"bader_charge_without_and_with_the_hole_e": [-0.47, 0.1], "species'_gain_of_bader_electrons_with_the_hole": 0.38, "correction_for_the_hole's_images_already_included_eV": 2.78}}, {"line": "Ge 3d5/2", "atom": "Ge5", "which_is": "surface Ge bonded to 3 Si, and to Ta of the species", "atoms_like_it_with_itself": 1, "bond_lengths_ang": {"Si": [2.4, 2.41, 2.42], "species Ta": [2.73]}, "height_over_the_clean_face's_outermost_heavy_atom_ang": -0.4, "binding_energy_eV": {"r²SCAN": 33.7, "HSE06": 33.77, "PBEsol": 33.71}, "shifts": [{"from": "the substrate's own line", "eV": {"r²SCAN": -0.22, "HSE06": -0.17, "PBEsol": -0.22}, "initial-state_part_in_r²SCAN_eV": -0.24, "final-state_part_in_r²SCAN_eV": 0.02}], "in_r²SCAN": {"bader_charge_without_and_with_the_hole_e": [-0.34, -0.97], "correction_for_the_hole's_images_already_included_eV": 2.49}}, {"line": "Si 2p3/2", "atom": "Si6", "which_is": "surface Si bonded to 3 Ge, and to Cl of the species", "atoms_like_it_with_itself": 1, "bond_lengths_ang": {"Ge": [2.4, 2.4, 2.42], "species Cl": [2.19]}, "height_over_the_clean_face's_outermost_heavy_atom_ang": -0.6, "binding_energy_eV": {"r²SCAN": 104.93, "HSE06": 104.99, "PBEsol": 104.93}, "shifts": [{"from": "the substrate's own line", "eV": {"r²SCAN": 0.72, "HSE06": 0.76, "PBEsol": 0.64}, "initial-state_part_in_r²SCAN_eV": 0.64, "final-state_part_in_r²SCAN_eV": 0.08}], "in_r²SCAN": {"bader_charge_without_and_with_the_hole_e": [0.72, -0.04], "correction_for_the_hole's_images_already_included_eV": 2.44}}], "agreement_of_the_functionals": {"shifts_whose_sign_they_agree_on": 6, "shifts_whose_sign_they_disagree_on": 0, "their_mean_span": "0.09 eV, or 6% of the shifts' mean size"}, "clean_face's_top_atoms'_binding_energies_in_r²SCAN_eV": ["Ge bonded to Si and 2 Ge, 0.0 Å deep: 33.40", "Si bonded to 3 Ge, 0.9 Å deep: 104.36", "Ge bonded to 2 Si and Ge, 0.0 Å deep: 33.38", "Ge bonded to 3 Si, 0.1 Å deep: 33.32", "Si bonded to Si and 2 Ge, 0.9 Å deep: 104.31", "Si bonded to 2 Si and Ge, 0.9 Å deep: 104.28", "Ge bonded to Si and 3 Ge, 1.5 Å deep: 33.81", "Si bonded to Si and 3 Ge, 1.6 Å deep: 104.17"], "structure": {"about": "In Å, with z along the outward normal. The atoms with lines are numbered, and the rest of the species and the slab's nearest atoms follow.", "cell_ang": [[11.067, 0.0, 0.0], [0.0, 11.067, 0.0], [0.0, 0.0, 24.0]], "atoms": ["Ta1 0.00 0.00 0.00", "Cl2 1.92 -1.98 -0.69", "Cl3 1.76 1.47 -0.24", "Cl4 -1.53 1.62 0.32", "Ge5 0.13 -0.07 -2.72", "Si6 1.87 -1.75 -2.87", "Cl -1.59 -1.66 -0.33", "Cl 0.67 -0.81 2.04", "Ge 0.96 -3.69 -3.95", "Ge 3.83 -0.79 -3.84", "Si 1.11 1.74 -3.95", "Si -1.65 -1.02 -4.04", "Si -2.40 -3.06 -3.14", "Si 3.17 2.52 -3.20", "Si -0.30 -2.34 -5.49", "Ge 2.47 0.44 -5.48"]}, "run_times": ["the ground state of a slab in VASP, in PBEsol and then r²SCAN, with its answer to a field (78 atoms): 945 s on 16 vCPUs (AMD EPYC).", "the ground state of a slab in VASP, in PBEsol and then r²SCAN and then HSE06 (78 atoms): 2,360 s on 16 vCPUs (AMD EPYC).", "a core hole of a slab in VASP, in PBEsol and then r²SCAN, 6 runs (78 atoms): 321 to 778 s each on 16 vCPUs (AMD EPYC, Intel Xeon).", "a core hole of a slab in VASP, in PBEsol and then r²SCAN and then HSE06, 6 runs (78 atoms): 647 to 1,185 s each on 16 vCPUs (AMD EPYC)."]}